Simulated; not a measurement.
{"formula": "LaGa", "space_group": "P2_12_12_1", "property": "electric field gradients and quadrupole couplings", "method": {"name": "r²SCAN", "program": "dft", "known_error": "In our tests on 74 crystals, 83 quadrupole couplings of various elements lay typically 10% from the measured ones, and within 25% four times in five, though small ones can be far off."}, "notes": ["The gradients are for atoms at rest. Vzz is the tensor's principal value of largest size. A coupling is the size of eQVzz/h, for the isotope's tabulated quadrupole moment Q (Stone, IAEA, INDC(NDS)-0833, 2021). A site's number counts its element's sites in the structure's order."], "caution": "Some of these results are doubtful; see the notes after them.", "structure": {"cell": {"a": 5.972, "b": 6.192, "c": 11.55}, "sites": [["La", "4a", 0.1169, 0.0656, 0.481], ["La", "4a", 0.1473, 0.6876, 0.6796], ["Ga", "4a", 0.1308, 0.5632, 0.3973], ["Ga", "4a", 0.1658, 0.8218, 0.219]], "relaxed_in": "r²SCAN", "starting_structure": "a calculated one from the Alexandria database"}, "values": {"sites": {"La1": {"Vzz_1e21_V_per_m2": -13.2, "asymmetry": 0.58, "isotope": "139La", "quadrupole_coupling_size_MHz": 65.9, "highest_NQR_line_MHz": 13.6}, "La2": {"Vzz_1e21_V_per_m2": 9.9, "asymmetry": 0.5, "isotope": "139La", "quadrupole_coupling_size_MHz": 49.3, "highest_NQR_line_MHz": 10.3}, "Ga1": {"Vzz_1e21_V_per_m2": -3.62, "asymmetry": 0.37, "Vzz_axis": "at 82° to its shortest bond (to Ga)", "isotope": "69Ga", "quadrupole_coupling_size_MHz": 15.0, "highest_NQR_line_MHz": 7.66}, "Ga2": {"Vzz_1e21_V_per_m2": 3.42, "asymmetry": 0.12, "Vzz_axis": "at 49° to its shortest bond (to Ga)", "isotope": "69Ga", "quadrupole_coupling_size_MHz": 14.1, "highest_NQR_line_MHz": 7.09}}}, "ground_state": {"method": "r²SCAN", "program": "dft", "energy_above_hull_meV_per_atom": 43, "magnetic_order": "none"}, "notes_on_the_results": {"notes": ["By Löwdin's projections, Ga1's p orbital along the axis of Vzz holds 0.84 electrons, and the two across it 0.74 each on average; Ga2's p orbital along the axis of Vzz holds 0.70 electrons, and the two across it 0.80 each on average. These counts move charge from anions to cations, so they compare only between sites with like neighbours, and to about 0.03 electron. In our tests an imbalance of under 0.2 electron followed the gradient poorly.", "At La1 and La2, a coarser mesh of k-points may change the gradient by up to a quarter, or by 0.04 × 10²¹ V/m² where it is small.", "The remaining notes are on the crystal's structure and ground state.", "The crystal lies 43 meV per atom above another structure of this formula, one from the Materials Project in space group Cmcm."]}, "run_times": {"this_property": ["r²SCAN single point with electric field gradients, 2 runs (16 atoms): 49 s (216 k-points) and 83 s (448 k-points) on 16 vCPUs (Intel Xeon).", "r²SCAN single point (16 atoms, 216 k-points): 39 s on 16 vCPUs (AMD EPYC).", "Together these used 46 vCPU-minutes."]}}